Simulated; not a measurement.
{"material": "LaAlO₃/AgSbO₃ on LaAlO₃(001)", "family": "junctions of perovskite oxides", "design": {"substrate": "LaAlO3", "face": "001", "first": "LaAlO3", "second": "AgSbO3"}, "junction": "LaAlO₃/AgSbO₃ on LaAlO₃(001)", "structure": "perovskite", "substrate": "LaAlO₃", "face": "(001)", "method": {"program": "dft", "version": "0.2.0 for most permittivities and relaxations of superlattices", "settings": "PAW at 520 eV. Each layer is relaxed in r²SCAN as a strained bulk crystal. Its band edges are those of a dielectric-dependent hybrid, which is PBE0 with its share of exact exchange set once to the inverse of the layer's electronic permittivity in r²SCAN. r²SCAN adds the shifts from a finer k-mesh and from spin–orbit coupling. The potentials at the atoms of an r²SCAN superlattice line up the two layers, whose middles are held while the interfaces relax, and the barriers are the mean of its two interfaces'."}, "check_against_measurements": {"summary": "The barrier for holes was compared with five measured junctions (Schafranek et al., 2011; Treske et al., 2015; Baniecki et al., 2017; Kim et al., 2019; Hoffmann et al., 2026), which are too few for a verdict. Two of the five are photoemission values that their authors think 0.3 and 0.4 eV too small, and two more junctions were left out since laboratories disagree. Its mean error was 0.58 eV in a value, more than the measured values' mean size of 0.34 eV, and 0.43 eV in a change between two junctions, which beats predicting no change (0.73 eV) only through one of the five. Two barriers calculated as 1.1 eV were measured as 0.16 and 0.30 eV, and one calculated as −0.54 eV as 0.15 eV. HSE06, which hadn't been chosen beforehand, did better on the same five, with 0.37 eV in a value and 0.16 eV in a change. The barrier for electrons did worse than predicting no change, with a mean error of 1.2 eV on six junctions, whose values were derived from valence offsets and gaps, or from tunnelling fits that their authors call underestimates (Kim et al., 2017 and 2019; Cho et al., 2021). Alloys and the gaps are unchecked.", "properties": {"barrier for holes": {"bar": "missed, with too few cases, an error in a change of 0.43 eV, against a bar of 0.35 and 0.73 for predicting no change, and an error in a value of 0.58 eV, against a bar of 0.17", "least_change_taken_as_resolved": "0.75 eV"}}, "failed": {"barrier for electrons": "an error in a change of 0.83 eV, against a bar of 0.13 and 0.27 for predicting no change"}}, "warnings": "An alloy is one small ordered cell, the interfaces are undoped, and the atoms don't vibrate. Whether a layer could be grown, or would relax its strain, separate or take another structure, is untested. Each bulk layer keeps a centre of inversion, so a ferroelectric is calculated unpolarised. The superlattice's free planes can polarise. In five junctions with a titanate, barring their moves in the plane changed the r²SCAN line-up by up to 0.05 eV. Relaxed in the DFT code's r²SCAN, eleven alloys' lattice constants lay from 0.1% below to 0.8% above the interpolated ones, so an alloy's strains can be out by that much. Two B cations in equal amounts are in rock-salt order, whose gap may be far from a random alloy's. The layers share an AO plane at one interface and a BO₂ plane at the other, and the barriers are the mean of the two. Those planes leave no charge even where the cations' valences differ, so any electron gas is left out.", "definitions": "The barrier for electrons is the second layer's conduction edge less the first's, and that for holes is the first's valence edge less the second's. Of the four methods, the last is the result, and the only one that the check against measurements speaks of. The substrate only sets the lattice in the plane. Strain is positive under tension, against a lattice that in an alloy is interpolated linearly between calculated ones.", "barriers_from_the_first_layer_into_the_second_eV": {"r²SCAN": {"electrons": -3.459, "holes": -0.536}, "HSE06": {"electrons": -3.609, "holes": -0.367}, "dielectric-dependent hybrid": {"electrons": -3.719, "holes": -0.687}, "that hybrid with spin–orbit coupling": {"electrons": -3.715, "holes": -0.728}}, "calculated_alignment": "straddling (type I)", "layers": [{"material": "LaAlO₃", "is_an_ordered_model_of_an_alloy": false, "strains_along_the_cell_vectors_in_the_plane_percent": [0.0, 0.0], "principal_strains_in_the_plane_percent": [-0.0, -0.0], "strain_along_the_growth_percent": -0.12, "mean_bonds_A": {"Al–O": 1.902}, "mean_B_O_B_angles_degrees": {"in the plane": 171.7, "across the plane": 168.6}, "electronic_permittivity_r2scan": 4.4, "share_of_exact_exchange": 0.227, "orbitals_of_the_edges_r2scan": {"valence": {"O 2p": 0.941, "La 5d": 0.051}, "conduction": {"O 2s": 0.064, "O 2p": 0.017, "La 5d": 0.891, "La 4f": 0.027}}, "gap_eV": {"r²SCAN": 4.238, "HSE06": 5.136, "dielectric-dependent hybrid": 5.679, "that hybrid with spin–orbit coupling": 5.68}, "structure_before_relaxing_A": {"symbols": ["O", "O", "O", "O", "O", "O", "O", "O", "O", "O", "O", "O", "Al", "Al", "Al", "Al", "La", "La", "La", "La"], "cell": [[5.363, 0.0, 0.0], [0.0, 5.363, 0.0], [0.0, 0.0, 7.584]], "positions": [[1.206675, 1.474825, -0.189611], [3.888175, 1.206675, 0.189611], [1.474825, 4.156325, -0.189611], [4.156325, 3.888175, 0.189611], [0.268135, 0.0, 1.896], [2.413365, 2.6815, 1.896], [1.206675, 1.474825, 3.981611], [3.888175, 1.206675, 3.602389], [1.474825, 4.156325, 3.981611], [4.156325, 3.888175, 3.602389], [-0.268135, 0.0, 5.688], [2.949635, 2.6815, 5.688], [0.0, 0.0, 0.0], [2.6815, 2.6815, 0.0], [0.0, 0.0, 3.792], [2.6815, 2.6815, 3.792], [2.6815, 0.0, 1.896], [0.0, 2.6815, 1.896], [2.6815, 0.0, 5.688], [0.0, 2.6815, 5.688]]}, "structure_after_relaxing_A": {"symbols": ["O", "O", "O", "O", "O", "O", "O", "O", "O", "O", "O", "O", "Al", "Al", "Al", "Al", "La", "La", "La", "La"], "cell": [[5.363, 0.0, 0.0], [0.0, 5.363, 0.0], [0.0, 0.0, 7.57505]], "positions": [[1.338779, 1.342792, 7.438268], [4.020279, 1.338708, 0.136782], [1.342721, 4.024292, 7.438268], [4.024221, 4.020208, 0.136782], [0.189403, 0.000193, 1.893763], [2.492097, 2.681693, 1.893763], [1.338779, 1.342792, 3.924307], [4.020279, 1.338708, 3.650743], [1.342721, 4.024292, 3.924307], [4.024221, 4.020208, 3.650743], [5.173597, -0.000193, 5.681288], [2.870903, 2.681307, 5.681288], [0.0, -0.0, 0.0], [2.6815, 2.6815, 0.0], [0.0, -0.0, 3.787525], [2.6815, 2.6815, 3.787525], [2.685952, -0.001027, 1.893763], [-0.004452, 2.680473, 1.893763], [2.677048, 0.001027, 5.681288], [0.004452, 2.682527, 5.681288]]}}, {"material": "AgSbO₃", "is_an_ordered_model_of_an_alloy": false, "strains_along_the_cell_vectors_in_the_plane_percent": [-2.86, -2.86], "principal_strains_in_the_plane_percent": [-2.86, -2.86], "strain_along_the_growth_percent": 2.31, "mean_bonds_A": {"Sb–O": 1.979}, "mean_B_O_B_angles_degrees": {"in the plane": 150.8, "across the plane": 163.2}, "electronic_permittivity_r2scan": 5.49, "share_of_exact_exchange": 0.182, "orbitals_of_the_edges_r2scan": {"valence": {"O 2p": 0.399, "Ag 4d": 0.595}, "conduction": {"O 2s": 0.204, "O 2p": 0.31, "Sb 5s": 0.245, "Ag 5s": 0.159, "Ag 4d": 0.079}}, "gap_eV": {"r²SCAN": 0.244, "HSE06": 1.159, "dielectric-dependent hybrid": 1.273, "that hybrid with spin–orbit coupling": 1.237}, "structure_before_relaxing_A": {"symbols": ["O", "O", "O", "O", "O", "O", "O", "O", "O", "O", "O", "O", "Sb", "Sb", "Sb", "Sb", "Ag", "Ag", "Ag", "Ag"], "cell": [[5.363, 0.0, 0.0], [0.0, 5.363, 0.0], [0.0, 0.0, 7.945217]], "positions": [[1.206675, 1.474825, -0.198627], [3.888175, 1.206675, 0.198627], [1.474825, 4.156325, -0.198627], [4.156325, 3.888175, 0.198627], [0.268154, 0.0, 1.986304], [2.413346, 2.6815, 1.986304], [1.474825, 1.206675, 4.171236], [4.156325, 1.474825, 3.773981], [1.206675, 3.888175, 4.171236], [3.888175, 4.156325, 3.773981], [-0.268154, 0.0, 5.958913], [2.949654, 2.6815, 5.958913], [0.0, 0.0, 0.0], [2.6815, 2.6815, 0.0], [0.0, 0.0, 3.972609], [2.6815, 2.6815, 3.972609], [2.6815, 0.0, 1.986304], [0.0, 2.6815, 1.986304], [2.6815, 0.0, 5.958913], [0.0, 2.6815, 5.958913]]}, "structure_after_relaxing_A": {"symbols": ["O", "O", "O", "O", "O", "O", "O", "O", "O", "O", "O", "O", "Sb", "Sb", "Sb", "Sb", "Ag", "Ag", "Ag", "Ag"], "cell": [[5.363, 0.0, 0.0], [0.0, 5.363, 0.0], [0.0, 0.039533, 7.988257]], "positions": [[1.026043, 1.695514, 7.775926], [3.707543, 1.025519, 0.21233], [1.655457, 4.377014, 7.775926], [4.336957, 3.707019, 0.21233], [0.294989, 0.009883, 1.997064], [2.386511, 2.691383, 1.997064], [1.655457, 1.045285, 4.206459], [4.336957, 1.675747, 3.781798], [1.026043, 3.726785, 4.206459], [3.707543, 4.357247, 3.781798], [5.068011, 0.02965, 5.991192], [2.976489, 2.71115, 5.991192], [0.0, -0.0, 0.0], [2.6815, 2.6815, -0.0], [0.0, 0.019766, 3.994128], [2.6815, 2.701266, 3.994128], [2.665007, 0.009883, 1.997064], [0.016493, 2.691383, 1.997064], [2.697993, 0.02965, 5.991192], [-0.016493, 2.71115, 5.991192]]}}], "superlattice": {"thicknesses_A": {"AgSbO₃": 22.0, "LaAlO₃": 24.6}, "atoms_held": [1, 3, 6, 8, 11, 14, 17, 20, 23, 26, 29, 31, 34, 36, 39, 42, 45, 48, 51, 53, 56, 59, 63, 66, 70, 73, 76, 79, 82, 85, 89, 92, 95, 98, 102, 105, 108, 111, 115, 118], "structure_before_relaxing_A": {"symbols": ["O", "O", "O", "O", "O", "O", "O", "O", "O", "O", "O", "O", "O", "O", "O", "O", "O", "O", "O", "O", "O", "O", "O", "O", "O", "O", "O", "O", "O", "O", "O", "O", "O", "Sb", "Sb", "Sb", "Sb", "Sb", "Sb", "Sb", "Sb", "Sb", "Sb", "Sb", "Ag", "Ag", "Ag", "Ag", "Ag", "Ag", "Ag", "Ag", "Ag", "Ag", "Ag", "O", "O", "O", "O", "O", "O", "O", "O", "O", "O", "O", "O", "O", "O", "O", "O", "O", "O", "O", "O", "O", "O", "O", "O", "O", "O", "O", "O", "O", "O", "O", "O", "O", "O", "O", "O", "O", "O", "O", "Al", "Al", "Al", "Al", "Al", "Al", "Al", "Al", "Al", "Al", "Al", "Al", "Al", "La", "La", "La", "La", "La", "La", "La", "La", "La", "La", "La", "La", "La"], "cell": [[5.363, 0.0, 0.0], [0.0, 5.363, 0.0], [0.0, 0.108716, 46.586619]], "positions": [[1.026043, 1.764697, 46.374289], [1.026043, 1.695514, 7.775926], [1.026043, 1.735047, 15.764183], [3.707543, 1.065052, 8.200587], [3.707543, 1.104585, 16.188844], [1.655457, 4.446197, 46.374289], [1.655457, 4.377014, 7.775926], [1.655457, 4.416547, 15.764183], [4.336957, 3.746552, 8.200587], [4.336957, 3.786085, 16.188844], [0.294989, 0.009883, 1.997064], [0.294989, 0.049416, 9.985321], [0.294989, 0.088949, 17.973578], [2.386511, 2.691383, 1.997064], [2.386511, 2.730916, 9.985321], [2.386511, 2.770449, 17.973578], [1.655457, 1.045285, 4.206459], [1.655457, 1.084818, 12.194716], [1.655457, 1.124351, 20.182973], [4.336957, 1.675747, 3.781798], [4.336957, 1.71528, 11.770055], [4.336957, 1.754813, 19.758312], [1.026043, 3.726785, 4.206459], [1.026043, 3.766318, 12.194716], [1.026043, 3.805851, 20.182973], [3.707543, 4.357247, 3.781798], [3.707543, 4.39678, 11.770055], [3.707543, 4.436313, 19.758312], [5.068011, 0.02965, 5.991192], [5.068011, 0.069183, 13.979449], [2.976489, 2.71115, 5.991192], [2.976489, 2.750683, 13.979449], [2.976489, 2.790216, 21.967706], [0.0, 0.0, 0.0], [0.0, 0.039533, 7.988257], [0.0, 0.079066, 15.976514], [2.6815, 2.721033, 7.988257], [2.6815, 2.760566, 15.976514], [0.0, 0.019766, 3.994128], [0.0, 0.059299, 11.982385], [0.0, 0.098832, 19.970642], [2.6815, 2.701266, 3.994128], [2.6815, 2.740799, 11.982385], [2.6815, 2.780332, 19.970642], [2.665007, 0.009883, 1.997064], [2.665007, 0.049416, 9.985321], [2.665007, 0.088949, 17.973578], [0.016493, 2.691383, 1.997064], [0.016493, 2.730916, 9.985321], [0.016493, 2.770449, 17.973578], [2.697993, 0.02965, 5.991192], [2.697993, 0.069183, 13.979449], [5.346507, 2.71115, 5.991192], [5.346507, 2.750683, 13.979449], [5.346507, 2.790216, 21.967706], [1.338779, 1.451508, 23.724687], [1.338779, 1.451508, 31.299737], [1.338779, 1.451508, 38.874787], [4.020279, 1.447424, 23.998251], [4.020279, 1.447424, 31.573301], [4.020279, 1.447424, 39.148351], [4.020279, 1.338708, 0.136782], [1.342721, 4.133008, 23.724687], [1.342721, 4.133008, 31.299737], [1.342721, 4.133008, 38.874787], [4.024221, 4.128924, 23.998251], [4.024221, 4.128924, 31.573301], [4.024221, 4.128924, 39.148351], [4.024221, 4.020208, 0.136782], [0.189403, 0.108909, 25.755232], [0.189403, 0.108909, 33.330282], [0.189403, 0.108909, 40.905332], [2.492097, 2.790409, 25.755232], [2.492097, 2.790409, 33.330282], [2.492097, 2.790409, 40.905332], [1.338779, 1.451508, 27.785776], [1.338779, 1.451508, 35.360826], [1.338779, 1.451508, 42.935876], [4.020279, 1.447424, 27.512212], [4.020279, 1.447424, 35.087262], [4.020279, 1.447424, 42.662312], [1.342721, 4.133008, 27.785776], [1.342721, 4.133008, 35.360826], [1.342721, 4.133008, 42.935876], [4.024221, 4.128924, 27.512212], [4.024221, 4.128924, 35.087262], [4.024221, 4.128924, 42.662312], [5.173597, 0.108523, 21.967707], [5.173597, 0.108523, 29.542757], [5.173597, 0.108523, 37.117807], [5.173597, 0.108523, 44.692857], [2.870903, 2.790023, 29.542757], [2.870903, 2.790023, 37.117807], [2.870903, 2.790023, 44.692857], [0.0, 0.108716, 23.861469], [0.0, 0.108716, 31.436519], [0.0, 0.108716, 39.011569], [2.6815, 2.790216, 23.861469], [2.6815, 2.790216, 31.436519], [2.6815, 2.790216, 39.011569], [2.6815, 2.6815, -0.0], [0.0, 0.108716, 27.648994], [0.0, 0.108716, 35.224044], [0.0, 0.108716, 42.799094], [2.6815, 2.790216, 27.648994], [2.6815, 2.790216, 35.224044], [2.6815, 2.790216, 42.799094], [2.685952, 0.107689, 25.755232], [2.685952, 0.107689, 33.330282], [2.685952, 0.107689, 40.905332], [5.358548, 2.789189, 25.755232], [5.358548, 2.789189, 33.330282], [5.358548, 2.789189, 40.905332], [2.677048, 0.109743, 21.967707], [2.677048, 0.109743, 29.542757], [2.677048, 0.109743, 37.117807], [2.677048, 0.109743, 44.692857], [0.004452, 2.791243, 29.542757], [0.004452, 2.791243, 37.117807], [0.004452, 2.791243, 44.692857]]}, "structure_after_relaxing_A": {"symbols": ["O", "O", "O", "O", "O", "O", "O", "O", "O", "O", "O", "O", "O", "O", "O", "O", "O", "O", "O", "O", "O", "O", "O", "O", "O", "O", "O", "O", "O", "O", "O", "O", "O", "Sb", "Sb", "Sb", "Sb", "Sb", "Sb", "Sb", "Sb", "Sb", "Sb", "Sb", "Ag", "Ag", "Ag", "Ag", "Ag", "Ag", "Ag", "Ag", "Ag", "Ag", "Ag", "O", "O", "O", "O", "O", "O", "O", "O", "O", "O", "O", "O", "O", "O", "O", "O", "O", "O", "O", "O", "O", "O", "O", "O", "O", "O", "O", "O", "O", "O", "O", "O", "O", "O", "O", "O", "O", "O", "O", "Al", "Al", "Al", "Al", "Al", "Al", "Al", "Al", "Al", "Al", "Al", "Al", "Al", "La", "La", "La", "La", "La", "La", "La", "La", "La", "La", "La", "La", "La"], "cell": [[5.363, 0.0, 0.0], [0.0, 5.363, 0.0], [0.0, 0.108716, 46.586619]], "positions": [[1.267973, 1.540629, 46.356397], [1.026043, 1.695514, 7.775926], [1.02561, 1.740907, 15.794661], [3.707543, 1.065052, 8.200587], [3.714674, 1.116798, 16.211172], [1.454266, 4.183129, 46.353853], [1.655457, 4.377014, 7.775926], [1.654986, 4.420739, 15.740883], [4.336957, 3.746552, 8.200587], [4.340789, 3.787911, 16.150906], [0.353309, -0.03915, 2.081333], [0.294989, 0.049416, 9.985321], [0.285691, 0.010037, 17.95744], [2.389289, 2.655279, 2.018514], [2.386511, 2.730916, 9.985321], [2.397981, 2.868202, 17.958066], [1.648043, 1.051623, 4.246589], [1.655457, 1.084818, 12.194716], [1.696374, 1.112487, 20.081804], [4.340622, 1.667695, 3.763415], [4.336957, 1.71528, 11.770055], [4.353445, 1.772306, 19.671406], [1.028596, 3.736056, 4.24843], [1.026043, 3.766318, 12.194716], [1.085006, 3.864932, 20.275793], [3.718792, 4.359318, 3.762841], [3.707543, 4.39678, 11.770055], [3.679743, 4.491266, 19.884513], [5.044066, 0.032811, 6.017986], [5.068011, 0.069183, 13.979449], [2.987964, 2.717756, 5.990229], [2.976489, 2.750683, 13.979449], [2.914651, 2.72888, 21.892759], [0.008886, -0.017639, 0.173242], [0.0, 0.039533, 7.988257], [-9e-05, 0.080192, 15.961689], [2.6815, 2.721033, 7.988257], [2.685345, 2.76845, 15.960999], [7.1e-05, 0.022144, 4.055305], [0.0, 0.059299, 11.982385], [0.011019, 0.114514, 19.934615], [2.673938, 2.703277, 3.968496], [2.6815, 2.740799, 11.982385], [2.697309, 2.786736, 19.936019], [2.729205, 0.054905, 1.943591], [2.665007, 0.049416, 9.985321], [2.678919, 0.083786, 17.960344], [0.003057, 2.702782, 1.941013], [0.016493, 2.730916, 9.985321], [0.03589, 2.794296, 17.955111], [2.690082, 0.022638, 5.991774], [2.697993, 0.069183, 13.979449], [5.339132, 2.702699, 5.99235], [5.346507, 2.750683, 13.979449], [5.367745, 2.771497, 22.172501], [1.363357, 1.41657, 23.838881], [1.338779, 1.451508, 31.299737], [1.323617, 1.467192, 38.880609], [3.973054, 1.3925, 24.041243], [4.020279, 1.447424, 31.573301], [4.004912, 1.432377, 39.142155], [3.861836, 1.202928, 0.081589], [1.370148, 4.151907, 23.784467], [1.342721, 4.133008, 31.299737], [1.358431, 4.147686, 38.880091], [3.995814, 4.145652, 23.994521], [4.024221, 4.128924, 31.573301], [4.038866, 4.113532, 39.142089], [4.140448, 3.835959, 0.087842], [0.153318, 0.074139, 25.783248], [0.189403, 0.108909, 33.330282], [0.179867, 0.105484, 40.886516], [2.519049, 2.810989, 25.783788], [2.492097, 2.790409, 33.330282], [2.502358, 2.787761, 40.90181], [1.346681, 1.439112, 27.780648], [1.338779, 1.451508, 35.360826], [1.375044, 1.398846, 42.906738], [4.030401, 1.45203, 27.536415], [4.020279, 1.447424, 35.087262], [4.067488, 1.482712, 42.657955], [1.339612, 4.124567, 27.805696], [1.342721, 4.133008, 35.360826], [1.289381, 4.089093, 42.907893], [4.022875, 4.125297, 27.561199], [4.024221, 4.128924, 35.087262], [3.98236, 4.176061, 42.65896], [5.185511, 0.223341, 21.891176], [5.179415, 0.114911, 29.554984], [5.173597, 0.108523, 37.117807], [5.178473, 0.095541, 44.69197], [2.863325, 2.778627, 29.555272], [2.870903, 2.790023, 37.117807], [2.865669, 2.7757, 44.683413], [0.000109, 0.105725, 23.902265], [0.0, 0.108716, 31.436519], [-0.001678, 0.108683, 38.999738], [2.676372, 2.771283, 23.902817], [2.6815, 2.790216, 31.436519], [2.68327, 2.790489, 39.004746], [2.664838, 2.673437, 0.172293], [-0.005853, 0.101095, 27.666202], [0.0, 0.108716, 35.224044], [0.003946, 0.106115, 42.752745], [2.685971, 2.78731, 27.666466], [2.6815, 2.790216, 35.224044], [2.675924, 2.789947, 42.798646], [2.673395, 0.098061, 25.818776], [2.685952, 0.107689, 33.330282], [2.68485, 0.111918, 40.884393], [5.355758, 2.783379, 25.723985], [5.358548, 2.789189, 33.330282], [5.361753, 2.792733, 40.885602], [2.67498, 0.073162, 22.210203], [2.678089, 0.106832, 29.550772], [2.677048, 0.109743, 37.117807], [2.67786, 0.122995, 44.653624], [0.002654, 2.786427, 29.532558], [0.004452, 2.791243, 37.117807], [-0.025856, 2.796676, 44.655842]]}}, "run_times": ["r²SCAN relaxation of a strained layer in the DFT code, 4 runs (20 atoms): 16 to 40 s each on 16 vCPUs (AMD EPYC).", "r²SCAN bands and permittivity of a strained layer in the DFT code, 2 runs (20 atoms): 68 to 95 s each on 16 vCPUs (AMD EPYC).", "r²SCAN, HSE06, dielectric-dependent hybrid and spin–orbit levels of a strained layer in the DFT code, 2 runs (20 atoms): 92 to 105 s each on 16 vCPUs (AMD EPYC).", "r²SCAN relaxation of the superlattice (120 atoms): 244 s on 16 vCPUs (AMD EPYC)."]}